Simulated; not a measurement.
{"formula": "Ag2In2TeSe3", "space_group": "C2", "property": "point defect", "of": {"defect": "Mg on In's site"}, "method": {"name": "HSE06 supercell at one k-point, with the atoms held where r²SCAN+rVV10 left them after a search in PBEsol, and corrected for its size", "program": "VASP 6.6.1, with our DFT code for the band gap and the permittivities, and pydefect 0.10.1 for the correction"}, "notes": ["Charges from +1 to −1 were calculated, in a supercell of 48 atoms whose images lie 11.5 Å apart. There, at one mean-value k-point, away from Γ, VASP relaxed eight defect structures with PBEsol, and then, with r²SCAN+rVV10, the best at each charge that the defect held. A relaxation stops, often at its first step in the second functional, once it is predicted to gain under 4 meV more in the first or 8 meV in the second, and that gain is counted. One that runs out of steps may have up to 50 meV left. The size correction (after Kumagai and Oba) uses a static permittivity of 10.2 to 10.9 by axis, from our DFT code's perturbation theory with r²SCAN. That functional gives this crystal a direct gap of only 0.44 eV, so the permittivity is a rough one, from a coarse k-mesh that avoids the points of high symmetry.", "Only the nearest neighbours are listed, so longer bonds may be left out.", "A shallow level's depth isn't the hybrid's own, since the model takes its mass and permittivity from the study in r²SCAN.", "The remaining notes are on the crystal's structure and ground state.", "r²SCAN+rVV10 puts Cu's and Ag's filled d levels too high, so such a compound's gap is typically 0.6 to 1.1 eV too narrow, and can close."], "caution": "Some of these results are doubtful; see the notes after them.", "structure": {"cell": {"a": 13.485, "b": 6.165, "c": 6.248, "beta": 116.81}, "sites": [["Ag", "4c", 0.1331, 0, 0.8679], ["In", "4c", 0.1272, 0.5196, 0.3848], ["Te", "2a", 0, 0.2526, 0], ["Se", "2b", 0, 0.7603, 0.5], ["Se", "4c", 0.2507, 0.2659, 0.7412]], "relaxed_in": "r²SCAN+rVV10", "starting_structure": "a calculated one from the Open Quantum Materials Database"}, "values": {"host_band_gap_eV": 0.93, "stable_charges": [0, -1], "transition_levels": [{"charges": "0/-1", "above_valence_band_eV": 0.05, "below_conduction_band_eV": 0.88, "kind": "shallow acceptor"}]}, "ground_state": {"method": "r²SCAN+rVV10", "program": "our DFT code", "energy_above_hull_meV_per_atom": 8, "magnetic_order": "none"}, "notes_on_the_results": {"notes": ["VASP then ran HSE06 on two of the defect's structures and on the perfect cell, with the atoms held. Those are the states that were stable in r²SCAN or might become so, and the hybrid hasn't tested any other charge. The valence-band top is the perfect cell's highest level, moved by r²SCAN's step from its k-point to the true top, and the gap of 0.9 eV is HSE06's by our DFT code. These values leave out spin–orbit coupling, which narrows the ground state's gap by 0.08 eV.", "As the Fermi level rises through the gap, the defect's charge goes from 0 to −1. (0/−1) is shallow: no deeper state of its hole was found, and a hydrogen-like model with a calculated band mass of 0.39 free-electron masses binds it by roughly 0.049 eV. No positive state was found to be stable in the gap.", "Counting from the valence-band top, the study from r²SCAN+rVV10's energies, in the same gap, has (0/−1) shallow, about 0.049 eV from the valence-band top by a hydrogen-like model.", "At a charge of −1, it has 3 Se at 2.55 Å and 1 Te at 2.77 Å, where In had 3 Se at 2.61 Å and 1 Te at 2.78 Å.", "In HSE06 some of the charge is in a band at a charge of 0, so that state is left out.", "These further numbers aren't settled. A state at a charge of 0 isn't counted, since some of the charge is in a band. If it is counted, then by HSE06's own states, at 0 and −1, (0/−1) lies 0.09 eV above the valence-band top. The energy of so spread a hole depends on the cell. At its one k-point, the perfect crystal's highest filled level lies 0.18 eV below the valence-band top, and the hole gains up to 0.09 eV by exchange with itself."], "on_the_method": {"known_error": "Only two deep acceptors' levels were checked, which were 0.06 and 0.13 eV deeper than measured."}}, "run_times": {"this_property": ["Our DFT code, r²SCAN single point, 2 runs (8 atoms): 10 s (36 k-points) and 22 s (180 k-points) on 4 vCPUs (AMD EPYC).", "Our DFT code, r²SCAN single point with band energies (8 atoms, 96 k-points, bands at 180 k-points): 14 s on 16 vCPUs (AMD EPYC).", "Our DFT code, r²SCAN single point with band energies, 3 runs (8 atoms, 96 k-points): from 13 s (bands at 6 k-points) to 16 s (bands at 15 k-points) on 4 vCPUs (AMD EPYC), summing to 43 s.", "Our DFT code, HSE06 single point with band energies (8 atoms, 75 k-points, bands at 1 k-point): 2.5 min on 16 vCPUs (AMD EPYC).", "Our DFT code, HSE06 single point (8 atoms, 75 k-points): 1.9 min on 16 vCPUs (AMD EPYC).", "Our DFT code, r²SCAN single point with band energies (8 atoms, 75 k-points, bands at 4 k-points): 13 s on 4 vCPUs (AMD EPYC).", "Our DFT code, r²SCAN DFPT permittivity and Born charges with their ground state (8 atoms, 32 k-points): 1.9 min on 16 vCPUs (AMD EPYC).", "Our DFT code, r²SCAN DFPT Γ-point phonons with their ground state (8 atoms, 32 k-points): 12 min on 16 vCPUs (AMD EPYC).", "pydefect, finite-size charge corrections, 8 runs: 2 to 3 s each on 4 vCPUs, summing to 17 s.", "Its runs, timed or not, include those on the perfect crystal, and the semilocal search for the defect's structures."]}}